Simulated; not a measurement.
{"material": "amorphous AlLaO₃ on Ga₂AsSb", "family": "amorphous insulators on silicon, germanium and other cubic channels", "design": {"channel": "Ga2AsSb", "host": "La", "guest": "Al", "share": 0.5, "nitrogen": 0}, "what": "one cell of amorphous AlLaO₃", "formula": "Al21La21O63", "method": "Quenched from the melt with the learned potential PET-MAD, which also gave the vibrations, and relaxed with its cell in r²SCAN (our DFT code). The gap with vibrations is from one snapshot, so its difference from the gap at rest is noisy. A gap is at Γ. It passes over one filled level for every 20 anions, and up to as many empty ones that are spread over fewer than ten atoms. The optical permittivity is from r²SCAN in VASP.", "check_against_measurements": {"summary": "This method failed its check, against internal photoemission from one group on 12 channels and photoemission from seven groups on silicon. Between channels, a change in the insulator's conduction edge over the channel's valence edge was 0.68 eV off (root mean square), where 0.5 was allowed and predicting no change gives 0.70. A change of insulator was 0.69 eV off for electrons, against 0.64, and 0.87 for holes, against 0.92. Without silica, both were about twice as far off as predicting no change. Against internal photoemission, the conduction edges of insulators other than silica lay 0.5 eV too low on silicon, on average, and 0.5 eV too high on germanium. Barriers for holes were 0.7 eV too high on average, and Al₂O₃'s and HfO₂'s on silicon 0.9 to 2.3 eV too high. Nine of the alloy channels weren't compared, SiGe among them. The channel's gap, which the barrier for electrons subtracts, is unchecked, as are the density, the permittivity and the bonds.", "properties": {}}, "caveats": ["By our own rule, a cell is partly crystallised if its cations' strongest Bragg peak is over half a perfect crystal's. Glassy ones have 0.15 to 0.4 of it, and some lie between.", "The hybrid's gaps of these glasses can miss those of real films by about 2 eV either way. Silica's is 9.9 eV against a measured 8.9 (Afanas'ev and Stesmans, 2000)."], "quench_ps": 13.8, "partly_crystallised": false, "density_g_cm3": 4.666, "optical_permittivity_zz": 3.313, "gap_ev": {"r2scan": 4.232, "hse06": 5.27, "dielectric_dependent_pbe0": 6.474, "dielectric_dependent_pbe0_with_vibrations": 6.23}, "cations": {"Al": {"anions_around": 4.0, "median_bond_angstrom": 1.766}, "La": {"anions_around": 6.619, "median_bond_angstrom": 2.482}}, "largest_force_left_ev_angstrom": 0.41, "structure_from_learned_potential": {"lattice_angstrom": [[11.663, 0.0, 0.0], [0.0, 11.663, 0.0], [0.0, 0.0, 11.663]], "sites_fractional": [["O", 0.7876, 0.6053, 0.2847], ["La", 0.9855, 0.6965, 0.6771], ["O", 0.9853, 0.7035, 0.1291], ["O", 0.941, 0.7859, 0.4809], ["O", 0.9566, 0.6587, 0.8883], ["O", 0.7847, 0.9359, 0.1747], ["Al", 0.8018, 0.4796, 0.6848], ["Al", 0.6473, 0.8616, 0.1801], ["La", 0.7608, 0.7175, 0.4581], ["Al", 0.3921, 0.0809, 0.0749], ["Al", 0.9933, 0.7648, 0.9903], ["Al", 0.53, 0.8871, 0.4495], ["Al", 0.4568, 0.4334, 0.0681], ["O", 0.7544, 0.5355, 0.8179], ["O", 0.259, 0.1542, 0.0279], ["O", 0.8067, 0.2987, 0.982], ["Al", 0.4985, 0.2327, 0.8784], ["O", 0.5701, 0.4716, 0.1649], ["O", 0.1698, 0.6123, 0.7858], ["La", 0.1729, 0.6391, 0.2146], ["O", 0.9912, 0.4792, 0.1995], ["O", 0.7649, 0.1529, 0.2686], ["La", 0.4347, 0.7314, 0.045], ["Al", 0.8384, 0.0248, 0.2873], ["O", 0.1135, 0.0155, 0.7769], ["O", 0.8347, 0.5863, 0.5855], ["O", 0.4203, 0.7813, 0.4621], ["O", 0.3783, 0.6805, 0.2322], ["O", 0.8039, 0.5598, 0.0574], ["La", 0.9193, 0.458, 0.9376], ["La", 0.976, 0.2463, 0.5775], ["Al", 0.4354, 0.6616, 0.366], ["O", 0.3307, 0.3695, 0.1174], ["La", 0.1307, 0.9903, 0.1617], ["O", 0.638, 0.9367, 0.8163], ["O", 0.8803, 0.865, 0.9733], ["O", 0.3329, 0.7688, 0.8429], ["O", 0.1578, 0.8314, 0.6092], ["Al", 0.8446, 0.9905, 0.0429], ["O", 0.4796, 0.1554, 0.1712], ["La", 0.3566, 0.1541, 0.6199], ["O", 0.7638, 0.1752, 0.5824], ["La", 0.7526, 0.7178, 0.9168], ["La", 0.5239, 0.4281, 0.4894], ["O", 0.3358, 0.9409, 0.0648], ["La", 0.6595, 0.2759, 0.1528], ["O", 0.6283, 0.8592, 0.5607], ["Al", 0.0613, 0.3731, 0.2839], ["O", 0.6757, 0.4043, 0.6423], ["O", 0.4672, 0.5932, 0.664], ["Al", 0.2074, 0.296, 0.0664], ["O", 0.7256, 0.0779, 0.9882], ["O", 0.6379, 0.2187, 0.8055], ["La", 0.552, 0.5056, 0.818], ["O", 0.2377, 0.6432, 0.0351], ["O", 0.1832, 0.4536, 0.3312], ["O", 0.0041, 0.3148, 0.4097], ["O", 0.577, 0.6063, 0.3676], ["O", 0.865, 0.1304, 0.7995], ["O", 0.2638, 0.0685, 0.2796], ["Al", 0.6454, 0.5898, 0.2261], ["O", 0.3575, 0.5588, 0.4456], ["O", 0.3981, 0.2917, 0.7859], ["O", 0.2002, 0.0606, 0.5422], ["O", 0.3934, 0.9822, 0.7175], ["O", 0.4776, 0.0933, 0.939], ["Al", 0.2492, 0.4513, 0.4628], ["La", 0.337, 0.2454, 0.2885], ["Al", 0.1151, 0.9761, 0.633], ["La", 0.2193, 0.4066, 0.7775], ["O", 0.171, 0.8305, 0.2728], ["O", 0.9705, 0.0686, 0.0516], ["Al", 0.6632, 0.255, 0.6578], ["La", 0.287, 0.6673, 0.6237], ["O", 0.9766, 0.0063, 0.5774], ["Al", 0.9446, 0.9315, 0.4493], ["O", 0.919, 0.3932, 0.7227], ["Al", 0.6006, 0.9997, 0.945], ["O", 0.1241, 0.8216, 0.9442], ["O", 0.5988, 0.8798, 0.3188], ["O", 0.7975, 0.9709, 0.426], ["Al", 0.7646, 0.1915, 0.8909], ["La", 0.0401, 0.1631, 0.8817], ["O", 0.5668, 0.7001, 0.8697], ["Al", 0.2082, 0.6992, 0.9015], ["O", 0.8313, 0.7965, 0.7239], ["O", 0.1351, 0.2519, 0.7112], ["O", 0.1873, 0.4972, 0.5901], ["O", 0.9852, 0.9962, 0.3172], ["O", 0.5672, 0.3006, 0.3457], ["O", 0.4574, 0.0195, 0.4614], ["La", 0.5094, 0.8151, 0.722], ["O", 0.1238, 0.3465, 0.9505], ["O", 0.5353, 0.3284, 0.9867], ["O", 0.5759, 0.907, 0.056], ["La", 0.2671, 0.9241, 0.4125], ["La", 0.6317, 0.128, 0.4218], ["Al", 0.8919, 0.5903, 0.1759], ["O", 0.4337, 0.5389, 0.9684], ["O", 0.3365, 0.3282, 0.4814], ["O", 0.1321, 0.2722, 0.1938], ["La", 0.2767, 0.9591, 0.8718], ["O", 0.6308, 0.7151, 0.1434], ["O", 0.5397, 0.2319, 0.5777], ["La", 0.7865, 0.976, 0.6751]]}, "structure_after_r2scan": {"lattice_angstrom": [[11.908, 0.082, 0.54], [0.082, 11.782, -0.126], [0.54, -0.126, 11.42]], "sites_fractional": [["O", 0.7775, 0.6067, 0.2731], ["La", 0.9848, 0.6711, 0.6248], ["O", 0.9668, 0.68, 0.1042], ["O", 0.9557, 0.7523, 0.4366], ["O", 0.937, 0.6614, 0.8578], ["O", 0.7786, 0.9286, 0.1699], ["Al", 0.7821, 0.4772, 0.6676], ["Al", 0.6468, 0.8558, 0.1761], ["La", 0.7606, 0.7273, 0.4514], ["Al", 0.3916, 0.0728, 0.0911], ["Al", 0.9735, 0.7546, 0.9734], ["Al", 0.5291, 0.8881, 0.464], ["Al", 0.4921, 0.4237, 0.0851], ["O", 0.7486, 0.535, 0.8127], ["O", 0.2662, 0.1462, 0.0484], ["O", 0.8396, 0.2869, 0.9326], ["Al", 0.5186, 0.2337, 0.8933], ["O", 0.6021, 0.4628, 0.1736], ["O", 0.1864, 0.5785, 0.8298], ["La", 0.1526, 0.6714, 0.2494], ["O", 0.005, 0.5228, 0.2636], ["O", 0.7766, 0.143, 0.2618], ["La", 0.4357, 0.7384, 0.0587], ["Al", 0.8236, 0.003, 0.2955], ["O", 0.1222, 0.014, 0.7682], ["O", 0.8103, 0.5805, 0.5651], ["O", 0.4169, 0.7916, 0.4924], ["O", 0.3606, 0.7293, 0.2659], ["O", 0.8594, 0.4599, 0.0885], ["La", 0.9286, 0.4695, 0.89], ["La", 0.966, 0.2422, 0.5692], ["Al", 0.4256, 0.6791, 0.3845], ["O", 0.3647, 0.3493, 0.1085], ["La", 0.0588, 0.1366, 0.2188], ["O", 0.6487, 0.943, 0.8125], ["O", 0.8732, 0.8634, 0.959], ["O", 0.3233, 0.7698, 0.8559], ["O", 0.1327, 0.7999, 0.6371], ["Al", 0.8503, 0.9899, 0.0388], ["O", 0.4395, 0.106, 0.2284], ["La", 0.3462, 0.1324, 0.6303], ["O", 0.7671, 0.1818, 0.5603], ["La", 0.7481, 0.7471, 0.8523], ["La", 0.5035, 0.4312, 0.5042], ["O", 0.3437, 0.9325, 0.0832], ["La", 0.7401, 0.3105, 0.1182], ["O", 0.6195, 0.8547, 0.5697], ["Al", 0.0746, 0.399, 0.2909], ["O", 0.6595, 0.4002, 0.642], ["O", 0.4144, 0.5234, 0.6853], ["Al", 0.2409, 0.2965, 0.0472], ["O", 0.7431, 0.0806, 0.9765], ["O", 0.6469, 0.2045, 0.7927], ["La", 0.5432, 0.5075, 0.8256], ["O", 0.2456, 0.6627, 0.0698], ["O", 0.1929, 0.4598, 0.346], ["O", 0.0105, 0.289, 0.3718], ["O", 0.5614, 0.6152, 0.3737], ["O", 0.883, 0.1263, 0.7551], ["O", 0.2124, 0.1126, 0.3139], ["Al", 0.6398, 0.5935, 0.2346], ["O", 0.3475, 0.5752, 0.4604], ["O", 0.4154, 0.2983, 0.8194], ["O", 0.2379, 0.0062, 0.5432], ["O", 0.3766, 0.0072, 0.7751], ["O", 0.5014, 0.1057, 0.9737], ["Al", 0.2405, 0.4748, 0.482], ["La", 0.3232, 0.27, 0.3017], ["Al", 0.1217, 0.9498, 0.6257], ["La", 0.2484, 0.3994, 0.7553], ["O", 0.1444, 0.8472, 0.3459], ["O", 0.9708, 0.0732, 0.0404], ["Al", 0.6533, 0.249, 0.6398], ["La", 0.2852, 0.6793, 0.6534], ["O", 0.0017, 0.9767, 0.5452], ["Al", 0.0069, 0.8916, 0.4097], ["O", 0.9064, 0.4005, 0.6868], ["Al", 0.6162, 0.0064, 0.9512], ["O", 0.1105, 0.7984, 0.9453], ["O", 0.5878, 0.8879, 0.3188], ["O", 0.7918, 0.9388, 0.4298], ["Al", 0.7773, 0.1787, 0.8567], ["La", 0.042, 0.172, 0.8601], ["O", 0.5578, 0.7063, 0.8468], ["Al", 0.2113, 0.6864, 0.9289], ["O", 0.8292, 0.7949, 0.6732], ["O", 0.1247, 0.2542, 0.6886], ["O", 0.1556, 0.5377, 0.5974], ["O", 0.9702, 0.977, 0.291], ["O", 0.5127, 0.3089, 0.3408], ["O", 0.4633, 0.0218, 0.4821], ["La", 0.4952, 0.8543, 0.7398], ["O", 0.16, 0.3257, 0.9299], ["O", 0.5799, 0.33, 0.9895], ["O", 0.5867, 0.9028, 0.0518], ["La", 0.3085, 0.9448, 0.3461], ["La", 0.5896, 0.1392, 0.3711], ["Al", 0.8992, 0.571, 0.1825], ["O", 0.4626, 0.5435, 0.0093], ["O", 0.3141, 0.3502, 0.5161], ["O", 0.1425, 0.3187, 0.1719], ["La", 0.233, 0.9523, 0.9171], ["O", 0.6222, 0.7108, 0.1461], ["O", 0.5311, 0.2281, 0.5694], ["La", 0.7926, 0.982, 0.6284]]}, "run_times": ["r²SCAN and HSE06 on the channel's crystal in our DFT code (8 atoms): 91 s on 16 vCPUs (AMD EPYC).", "melt, quench and vibrations of the glass with PET-MAD, 6 runs (105 atoms): 854 to 948 s each on 4 vCPUs (Intel Xeon).", "r²SCAN relaxation of the glass in our DFT code, 6 runs (105 atoms): 147 to 746 s each on 16 vCPUs (AMD EPYC, Intel Xeon).", "levels of the glass in our DFT code, once with HSE06 and twice with dielectric-dependent PBE0, 6 runs (105 atoms): 318 to 396 s each on 16 vCPUs (AMD EPYC, Intel Xeon).", "melt and quench of the insulator on the channel with PET-MAD, 10 runs (245 atoms): 863 to 1,622 s each on 16 vCPUs (AMD EPYC, Intel Xeon).", "r²SCAN relaxation of the stack in our DFT code, 10 runs (245 atoms): 279 to 621 s each on 16 vCPUs (AMD EPYC, Intel Xeon)."]}